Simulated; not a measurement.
{"formula": "DyNi(SO4)(OH)3", "space_group": "Pnma", "property": "magnetic ordering temperature, exchange couplings and magnons", "method": {"name": "r²SCAN+U (U = 2.4 eV on Ni) fit to collinear orders' energies, with a classical Monte Carlo", "program": "Our DFT code and UppASD 6.0.2", "known_error": "On oxides and fluorides with a U it was mostly too low, and came within a quarter of the measured ordering temperature for 7 of 9 in our first test but only 1 of 11 in a second, where it gave 0.1 to 2 times the measured one, and it was far too high for a ferromagnetic iodide."}, "notes": ["These values belong to the calculated collinear order, which may well not be the real one, and another order would have others.", "The couplings are from the energies of collinear orders, with the relaxed crystal held. 14 runs were made, in cells of up to 104 atoms. The k-meshes have 12 to 24 points.", "The Curie–Weiss temperature is much rougher than an ordering temperature, and can have the wrong sign where couplings compete.", "A coupling's neighbours are the number of such pairs that an atom of its first site has, on average.", "With the same couplings, quantum spins S would have mean-field and Curie–Weiss temperatures (S + 1)/S times as large as these classical ones.", "With a U the couplings and magnons may still be too strong. Classical spins order too low, which can hide that in the temperature.", "The remaining notes are on the crystal's structure and ground state.", "Dy is calculated as trivalent, with its 4f electrons held in the core, so their moment and levels are left out. Its PAW file is pslibrary's, regenerated with an added f projector that was set by agreement with VASP.", "In our tests on oxides of divalent Mn or Ni, the gap in r²SCAN with a U was mostly too narrow, by up to 1.8 eV.", "r²SCAN+U can choose the wrong magnetic order, or give one to a crystal that really has none."], "caution": "Some of these results are doubtful; see the notes after them.", "values": {"neel_temperature_without_4f_moments_K": null, "mean_field_temperature_without_4f_moments_K": 28, "curie_weiss_temperature_without_4f_moments_K": -27, "model_keeps_the_order": null, "magnon_bandwidth_meV": null, "mean_spins_with_what_they_induce_μB": {"Ni": 2.0}, "chief_couplings": [{"pair": "Ni–Ni", "distance_Å": 3.62, "neighbours": 2, "spins": "opposed", "J_meV": -3.54}, {"pair": "Ni–Ni", "distance_Å": 6.21, "neighbours": 4, "spins": "opposed", "J_meV": -0.01}, {"pair": "Ni–Ni", "distance_Å": 6.95, "neighbours": 2, "spins": "parallel", "J_meV": -0.02}, {"pair": "Ni–Ni", "distance_Å": 7.19, "neighbours": 4, "spins": "parallel", "J_meV": 0.01}, {"pair": "Ni–Ni", "distance_Å": 7.24, "neighbours": 2, "spins": "parallel", "J_meV": 0.03}]}, "structure": {"cell": {"a": 6.951, "b": 7.236, "c": 10.291}, "sites": [["Dy", "4c", 0.2395, 0.25, 0.197], ["Ni", "4a", 0, 0, 0], ["H", "4c", 0.2301, 0.25, 0.9256], ["H", "8d", 0.0231, 0.0486, 0.7623], ["S", "4c", 0.1199, 0.25, 0.5544], ["O", "4c", 0.0511, 0.25, 0.4171], ["O", "4c", 0.127, 0.25, 0.9896], ["O", "4c", 0.4595, 0.25, 0.8527], ["O", "8d", 0.0466, 0.5667, 0.8079], ["O", "8d", 0.2368, 0.0816, 0.5762]], "relaxed_in": "r²SCAN+U (U = 2.4 eV on Ni)", "starting_structure": "a measured one from the Crystallography Open Database"}, "ground_state": {"method": "r²SCAN+U", "program": "our DFT code", "energy_above_hull_meV_per_atom": 0, "magnetic_order_without_4f_moments": "antiferromagnetic"}, "notes_on_the_results": {"notes": ["They are fitted to E = −Σ J e·e over pairs of unit vectors, so a positive J favours parallel spins. There are 6 couplings, out to 7.2 Å, which take in those of longer bonds. Of the couplings, 1 is too small to tell from none, and taken as none. The fit misses the energies by 0.01 meV per spin, where those energies span 7.1 meV per spin. The 4f spins of Dy are left out, since those electrons are held in the core. So these results are for the other spins alone. In the real crystal the 4f spins couple to those, which can change the order, its temperature and its magnons, most where the other spins' own couplings are weak.", "All of one atom's couplings add up to: Ni +7.17 meV. In such a sum each counts as positive where it favours this order. In the model, parallel spins lie 7.1 meV per spin above this order, with the structure held.", "Cooled in UppASD, the model ends in a spiral or canted state, 0.01 meV per spin below this order. That gain is 0.2% of the cooled state's energy. In that state the Ni–Ni pairs at 6.21 Å that are opposed in this order have a mean cosine of −0.59, and the Ni–Ni pairs at 6.95 Å that are parallel in this order have a mean cosine of −0.31. The gain is under twice what the fit misses its own energies by, so it doesn't show which state is really lower.", "In a classical Monte Carlo (UppASD) the cooled state orders at 3.0 K, against 28 K in mean field. Since that state isn't the collinear order that was calculated, only the mean-field figure, which is nearly the same for both, is given as a value. Its couplings of over a twentieth of the strongest join the spins only into chains. The Monte Carlo's figure then rests on what little holds the order together, and on the shape of the sample that was simulated, so it isn't given as a value. Whether and where the real crystal orders would also depend on quantum fluctuations and on the anisotropy, which is left out.", "The remaining notes are on the crystal's structure and ground state.", "Learned potentials relaxed some other structures of this formula and put them higher, and DFT didn't calculate them, so one may still be lower."]}, "run_times": {"this_property": ["Our DFT code, r²SCAN+U single point, 14 runs (spin-polarised): from 12 s (52 atoms, 24 k-points) to 68 s (104 atoms, 16 k-points) on 16 vCPUs (AMD EPYC), summing to 7.9 min.", "UppASD, classical Heisenberg Monte Carlo temperature scan with the model's ground state and spin waves (4 spins and 28 couplings per cell, supercells of some thousands of spins): 61 s on 16 vCPUs (AMD EPYC).", "Together these used 2.4 vCPU-hours."]}}